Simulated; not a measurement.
{"formula": "La6SnGe", "space_group": "P4/mmm", "property": "electric field gradients and quadrupole couplings", "method": {"name": "r²SCAN", "program": "dft", "known_error": "In our tests on 74 crystals, none a known magnet or with a U, 83 quadrupole couplings lay typically 10% from the measured ones, but small ones can be far off, and in four salts with nearly degenerate d orbitals Fe's Mössbauer splittings were mostly 1.6 to 3 times too large."}, "notes": ["The gradients are for atoms at rest. Vzz is the tensor's principal value of largest size. A coupling is the size of eQVzz/h, for the isotope's tabulated quadrupole moment Q (Stone, IAEA, INDC(NDS)-0833, 2021). A site's number counts its element's sites in the structure's order.", "Spin–orbit coupling is left out, which can move the gradients at and beside Sn. In our tests it moved some heavy elements' by next to nothing, and Bi's in Bi₂Se₃ by over half.", "The gradients are those of the magnetic state, whose order, uneven filling of the orbitals or slight distortion can give a site a gradient or an asymmetry that the structure's symmetry forbids. Where it makes a site's atoms differ, the largest is given. An NQR line leaves out the hyperfine field of that order, which would split it."], "caution": "Some of these results are doubtful; see the notes after them.", "structure": {"cell": {"a": 4.964, "c": 9.946}, "sites": [["La", "1a", 0, 0, 0], ["La", "1b", 0, 0, 0.5], ["La", "4i", 0, 0.5, 0.2592], ["Sn", "1c", 0.5, 0.5, 0], ["Ge", "1d", 0.5, 0.5, 0.5]], "relaxed_in": "r²SCAN", "starting_structure": "a calculated one from the Alexandria database"}, "values": {"sites": {"La1": {"Vzz_1e21_V_per_m2": 15.0, "asymmetry": 0.0, "Vzz_axis": "along c", "isotope": "139La", "quadrupole_coupling_size_MHz": 74.8, "highest_NQR_line_MHz": 16.0}, "La2": {"Vzz_1e21_V_per_m2": 13.4, "asymmetry": 0.0, "Vzz_axis": "along c", "isotope": "139La", "quadrupole_coupling_size_MHz": 66.8, "highest_NQR_line_MHz": 14.3}, "La3": {"Vzz_1e21_V_per_m2": 14.4, "asymmetry": 0.02, "Vzz_axis": "at right angles to c", "isotope": "139La", "quadrupole_coupling_size_MHz": 71.8, "highest_NQR_line_MHz": 15.4}, "Sn": {"Vzz_1e21_V_per_m2": 0.97, "asymmetry": 0.0}, "Ge": {"Vzz_1e21_V_per_m2": -0.82, "asymmetry": 0.0, "isotope": "73Ge", "quadrupole_coupling_size_MHz": 3.87, "highest_NQR_line_MHz": 0.646}}}, "ground_state": {"method": "r²SCAN", "program": "dft", "energy_above_hull_meV_per_atom": 82, "magnetic_order": "ferromagnetic", "kind_of_order_is_decided_in_this_method": false}, "notes_on_the_results": {"notes": ["At Sn and Ge, a coarser mesh of k-points may change the gradient by up to a quarter, or by 0.04 × 10²¹ V/m² where it is small.", "The remaining notes are on the crystal's structure and ground state.", "The magnetic order is undecided, since the lowest states are too close to rank with confidence. DFT often gives a metal weak moments that the real one lacks, so this one's may not be real."]}, "run_times": {"this_property": ["r²SCAN single point with electric field gradients, 2 runs (8 atoms, spin-polarised): 71 s (1,620 k-points) and 1.8 min (810 k-points) on 16 vCPUs (AMD EPYC)."]}}